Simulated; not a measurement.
{"formula": "CuInZrS3", "space_group": "Cmcm", "property": "dielectric response", "method": {"name": "r²SCAN perturbation theory, at 0 K", "program": "dft", "known_error": "In our tests against measurements, in r²SCAN, electronic permittivities over 5, in transition metals' compounds, were typically 16% too high (12 crystals)."}, "notes": ["In our tests on crystals that have gaps under 1.5 eV and no Pb or Bi, the electronic permittivity was up to 40% off.", "Our six compounds of Cu had electronic permittivities 15 to 38% too high.", "The indices and the reflectance, at normal incidence, hold well below the gap and above the vibrations, and the polarisability is by Clausius and Mossotti's relation. A single permittivity is a mean over directions, and the single index and the reflectance follow from the mean electronic permittivity. The principal indices are listed lowest first, and the birefringence is their spread.", "Tensors have x along a and y in the plane of a and b, and a Born tensor is that of the atom at its site's listed position, with a row for each direction of the field. An element's sites are numbered in the structure's order.", "The listed frequencies are harmonic, at Γ and transverse, with each degenerate set given once. Stability away from Γ wasn't calculated.", "The remaining notes are on the crystal's structure and ground state.", "r²SCAN puts Cu's and Ag's filled d levels too high, so such a compound's gap is typically 0.6 to 1.1 eV too narrow, and can close."], "caution": "Some of these results are doubtful; see the notes after them.", "values": {"static_permittivity": null, "electronic_permittivity": 11.2, "ionic_permittivity": null, "refractive_index": 3.34, "principal_refractive_indices": [3.179, 3.376, 3.471], "birefringence": 0.291, "reflectance_below_the_gap": 0.291, "electronic_polarisability_Å3_per_formula_unit": 23.4, "static_permittivity_tensor": null, "electronic_permittivity_tensor": [[11.4, 0, 0], [0, 10.1, 0], [0, 0, 12.0]], "born_charges_e": [{"site": "Cu", "mean": -0.06, "tensor": [[0.02, 0, 0], [0, 0.27, 0], [0, 0, -0.47]]}, {"site": "In", "mean": 2.66, "tensor": [[2.26, 0, 0], [0, 3.65, 0], [0, 0, 2.07]]}, {"site": "Zr", "mean": 6.06, "tensor": [[7.16, 0, 0], [0, 3.23, 0.66], [0, -0.23, 7.8]]}, {"site": "S1", "mean": -2.86, "tensor": [[-1.65, 0, 0], [0, -2.0, 0], [0, 0, -4.92]]}, {"site": "S2", "mean": -2.91, "tensor": [[-3.9, 0, 0], [0, -2.58, 0.28], [0, 0.85, -2.24]]}], "infrared_active_frequencies_cm-1": [17, 29, 59, 82, 82, 101, 112, 148, 176, 211, 247, 262, 265, 273, 299, 309], "permittivity_that_each_adds": null, "other_optical_frequencies_cm-1": [24, 46, 46, 73, 83, 88, 118, 149, 216, 224, 237, 243, 247, 264, 293, 313, 339], "highest_polar_longitudinal_frequency_cm-1": 328}, "structure": {"cell": {"a": 3.707, "b": 13.98, "c": 9.779}, "sites": [["Cu", "4c", 0, 0.4616, 0.25], ["In", "4c", 0, 0.74, 0.25], ["Zr", "4a", 0, 0, 0], ["S", "4c", 0, 0.0631, 0.25], ["S", "8f", 0, 0.3756, 0.0522]], "relaxed_in": "r²SCAN", "starting_structure": "a calculated one from the Alexandria database"}, "ground_state": {"method": "r²SCAN", "program": "dft", "energy_above_hull_meV_per_atom": 25, "magnetic_order": "none"}, "notes_on_the_results": {"notes": ["The least direct gap is only 0.69 eV in r²SCAN, whose gaps are usually too narrow, so the electronic permittivity and the figures that grow with it may be too large. In our tests r²SCAN's ε∞ was 7% above measurement in GaAs, but 29% in Cu₂O, whose band edge has d states.", "The static permittivity is too unsure to count as a result. A polar vibration, at 17 cm⁻¹, is too near zero to tell whether the crystal would distort, since for such a vibration a real frequency under 20 cm⁻¹ can't be told from an imaginary one. As calculated, the static permittivity would be 66.7 along a, 41.2 along b and 112 along c, with a mean of 73.4. The polar vibrations' mean frequency, weighted by what each adds and taken over inverse squares, is only roughly 27 cm⁻¹.", "The lowest optical vibration's kinetic energy is 68% In, 13% Zr and 12% S, and the highest one's 99% S.", "The structure's symmetry forbids piezoelectricity."]}, "run_times": {"this_property": ["r²SCAN DFPT Γ-point phonons, permittivity and Born charges with their ground state (12 atoms, 160 k-points, further k-points of its own for the field's response): 2.1 min on 16 vCPUs (AMD EPYC).", "r²SCAN DFPT Γ-point phonons with their ground state (12 atoms, 648 k-points): 6.1 min on 16 vCPUs (Intel Xeon).", "Together these used 2.2 vCPU-hours."]}}